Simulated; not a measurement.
{"formula": "Rb6PoO6", "space_group": "R-3", "property": "spin–orbit splittings at the band edges", "method": {"name": "r²SCAN with spin–orbit coupling", "program": "dft", "known_error": "In our tests on 11 semiconductors with no atom heavier than tellurium, r²SCAN's split-off energies were typically 5% under the measured ones (in Carrier and Wei, arXiv:cond-mat/0403409), while its gaps are usually too narrow, and its spin splittings have had only one test against measurement (Sakano et al., arXiv:1205.3005)."}, "notes": ["The bands, and so the gap, were made self-consistent with spin–orbit coupling, with no atom moved.", "The crystal has an inversion, which with time reversal keeps every level twofold, so no band's spins are split.", "Coordinates of k are in the reciprocal axes of the conventional cell.", "The remaining notes are on the crystal's structure and ground state.", "Nearly all the compounds of Po from which the hull is built are copies of like elements' compounds, so a missing competing phase is likelier than usual."], "caution": "The crystal's structure or ground state is in some doubt; see the notes after the results.", "structure": {"cell": {"a": 10.456, "c": 8.807}, "sites": [["Rb", "18f", 0.0458, 0.2551, 0.6644], ["Po", "3a", 0, 0, 0], ["O", "18f", 0.0331, 0.1778, 0.1379]], "relaxed_in": "r²SCAN", "starting_structure": "a guess, made by putting other elements into another crystal's structure, with its cell estimated from like compounds, by learned potentials and a fit to DFT's volumes"}, "values": {"r²SCAN_gap_without_the_coupling_eV": 1.55, "r²SCAN_gap_with_the_coupling_eV": 1.57, "valence_top_at": "zone-boundary point k = (0.5, 0, 0.5)", "conduction_bottom_at": "Γ", "valence_spin_splitting_meV": 0, "valence_spin_splitting_coefficient_α_eV_Å": 0, "conduction_spin_splitting_meV": 0, "conduction_spin_splitting_coefficient_α_eV_Å": 0}, "ground_state": {"method": "r²SCAN", "program": "dft", "energy_above_hull_meV_per_atom": 0, "magnetic_order": "none"}, "notes_on_the_results": {"notes": ["Without the coupling, neither edge is a threefold level that lies clear of the other bands, so no split-off energy is given.", "The remaining notes are on the crystal's structure and ground state.", "Spin–orbit coupling narrows the gap in r²SCAN little, if at all. In our tests on such compounds of Pb, Bi or Po, that gap was typically 20 to 30% narrower than HSE06's, which may itself be too wide."]}, "run_times": {"this_property": ["r²SCAN+SOC single point with band energies (13 atoms, 54 k-points, with a search for the band edges over many further k-points): 4.0 min on 16 vCPUs (Intel Xeon)."]}}